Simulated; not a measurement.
{"formula": "VCr2Ir3", "space_group": "Cmmm", "property": "magnetic ordering temperature, exchange couplings and magnons", "method": {"name": "r²SCAN linear response, with a classical Monte Carlo", "program": "The DFT code and UppASD 6.0.2"}, "notes": ["The spins are turned slightly, with all the electrons free to relax, and the energy is mapped on E = −Σ J e·e over pairs of unit vectors, so a positive J favours parallel spins.", "The Curie–Weiss temperature is much rougher than an ordering temperature, and can have the wrong sign where couplings compete.", "A coupling's neighbours are the number of such pairs that an atom of its first site has, on average.", "The values leave out spin–orbit coupling.", "The remaining notes are on the crystal's structure and ground state.", "r²SCAN puts the magnetic metals Cr, Fe and Co too low in energy beside many of their compounds, so one that has been made can seem unstable, most of all where that element is among its competing phases.", "r²SCAN can give a metal moments that are too large, or that the real one lacks, and can choose the wrong order.", "r²SCAN's large moments on Cr made several metals' volumes over 5% too large in our tests."], "caution": "Some of these results are doubtful; see the notes after them.", "values": {"neel_temperature_K": 773, "mean_field_temperature_K": 1120, "curie_weiss_temperature_K": -521, "model_keeps_the_order": true, "magnon_bandwidth_meV": 303, "fastest_magnon_speed_km_per_s": 92, "slowest_magnon_speed_km_per_s": 53, "mean_spins_with_what_they_induce_μB": {"Cr": 2.3}, "chief_couplings": [{"pair": "Cr–Cr", "distance_Å": 2.71, "neighbours": 2, "spins": "opposed", "J_meV": -88.0}, {"pair": "Cr–Cr", "distance_Å": 3.62, "neighbours": 2, "spins": "parallel", "J_meV": 3.4}, {"pair": "Cr–Cr", "distance_Å": 3.86, "neighbours": 2, "spins": "parallel", "J_meV": -8.3}, {"pair": "Cr–Cr", "distance_Å": 3.94, "neighbours": 1, "spins": "opposed", "J_meV": -6.7}, {"pair": "Cr–Cr", "distance_Å": 4.52, "neighbours": 4, "spins": "opposed", "J_meV": -9.0}, {"pair": "Cr–Cr", "distance_Å": 5.29, "neighbours": 4, "spins": "parallel", "J_meV": 16.2}, {"pair": "Cr–Cr", "distance_Å": 5.35, "neighbours": 2, "spins": "opposed", "J_meV": 13.5}, {"pair": "Cr–Cr", "distance_Å": 5.51, "neighbours": 2, "spins": "opposed", "J_meV": -10.6}]}, "structure": {"cell": {"a": 3.857, "b": 11.683, "c": 3.619}, "sites": [["V", "2a", 0, 0, 0], ["Cr", "4i", 0, 0.3316, 0], ["Ir", "2c", 0.5, 0, 0.5], ["Ir", "4j", 0, 0.1656, 0.5]], "relaxed_in": "r²SCAN", "starting_structure": "a calculated one from the Alexandria database"}, "ground_state": {"method": "r²SCAN", "program": "dft", "energy_above_hull_meV_per_atom": 1, "magnetic_order": "antiferromagnetic"}, "notes_on_the_results": {"notes": ["In this calculation it is a metal.", "All of one atom's couplings add up to: Cr +289 meV. In such a sum each counts as positive where it favours this order. The model fades them out between 12 and 24 Å, and each sum is of the faded ones, though the chief couplings are given whole. In the model, parallel spins lie 212 meV per spin above this order, with the structure held.", "In the model this order is stable against every small turn, so no spiral, canting or other order lies lower.", "The magnons are from linear spin-wave theory without anisotropy. The higher magnons would be broadened by the electrons' spin flips.", "The response is on a k-mesh of 1,500 points, with a smearing of 0.1 eV.", "A metal's distant couplings converge slowly. In our test on 142 metals of up to 16 atoms, by the force theorem, a k-mesh 1.5 times as fine, with the couplings faded out by 36 Å, changed the mean-field temperature by a median 1%. It changed those stiffnesses and magnon speeds that we would give as values by a median 3%, and one in ten by over 14%, and it reversed the order's stability against small turns in 9 of the metals."]}, "run_times": {"this_property": ["r²SCAN single point (6 atoms, 200 k-points, spin-polarised, light settings): 15 s on 4 vCPUs (Intel Xeon).", "r²SCAN single point with exchange couplings (6 atoms, 1,500 k-points, spin-polarised): 16 min on 16 vCPUs (Intel Xeon).", "UppASD, classical Heisenberg Monte Carlo temperature scan with the model's ground state and spin waves (2 spins and 1,416 couplings per cell, supercells of some thousands of spins): 8.3 min on 4 vCPUs (AMD EPYC).", "Together these used 4.7 vCPU-hours."]}}